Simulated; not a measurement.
{"material": "amorphous Sc₀.₆Si₀.₄O₁.₇ on 4H-SiC", "family": "amorphous insulators on GaN and silicon carbide", "design": {"channel": "4H-SiC", "host": "Sc", "guest": "Si", "share": 0.4, "nitrogen": 0}, "what": "band alignment of amorphous Sc₀.₆Si₀.₄O₁.₇ on 4H-SiC(0001)", "method": "The line-up is the mean of 10 stacks in r²SCAN, and the insulator's edges are the median of 6 vibrating cells in dielectric-dependent PBE0. All were quenched with the learned potential PET-MAD. The channel's edges are HSE06's, with spin–orbit coupling. The code is our DFT code, but for the channel's lattice and spin–orbit shift and the permittivity, which are VASP's. The interfaces are abrupt, with no interlayer. A stack has a gap if r²SCAN gives it over 0.3 eV at its one k-point. The others are averaged in, and the barriers are unsound if they are the majority. The optical permittivity is from r²SCAN in VASP.", "check_against_measurements": {"summary": "Barriers for holes were compared with 18 photoemission values from three groups, mostly of simple oxides on GaN. A change of insulator within one group's values was 0.63 eV off, against 1.03 eV for predicting no change, but among the metal oxides alone it was hardly better than predicting no change. Barriers for electrons failed the same check (1.6 eV off, no better than no change), and oxynitrides, the interface's own dipole and the other properties are unchecked.", "properties": {"barrier for holes": {"bar": "missed, with an error in a change of 0.63 eV, where 0.5 was allowed and predicting no change gives 1.03", "least_change_taken_as_resolved": "0.65 eV"}}, "failed": {"barrier for electrons": "an error in a change of 1.63 eV, against a bar of 0.50 and 1.60 for predicting no change"}}, "known_limit": "Against 12 measured cases on GaN and SiC, ten of this method's conduction edges were within about 0.8 eV, as often high as low. MgO's was about 3 eV too low, and that of an oxide of Al and Ti 1.5 eV too high. So a change in the barrier for electrons between insulators was no better than predicting none.", "caveats": ["By our own rule, a cell is partly crystallised if its cations' strongest Bragg peak is over half a perfect crystal's. Glassy ones have 0.15 to 0.4 of it, and some lie between.", "The hybrid's gaps of these glasses can miss those of real films by about 2 eV either way. Silica's is 9.9 eV against a measured 8.9 (Afanas'ev and Stesmans, 2000), and MgO's barriers on GaN are 2.3 eV for holes and 0.1 for electrons, against a measured 1.2 and 2.8 (Supardan and colleagues, 2019)."], "percent_of_stacks_with_a_gap": 100.0, "channel_gap_ev": 3.137, "values": {"electron_barrier_ev": 1.408, "hole_barrier_ev": 2.5, "insulator_gap_ev": 7.045, "density_g_cm3": 2.991, "optical_permittivity": 3.143}, "standard_errors_of_sampling": {"electron_barrier_ev": 0.154, "hole_barrier_ev": 0.147, "insulator_gap_ev": 0.096, "density_g_cm3": 0.064, "optical_permittivity": 0.06}, "partly_crystallised_but_counted_with_the_rest": {"stacks": "0 of 10", "cells_of_the_glass": "0 of 6"}, "definitions": "The barrier for holes is the channel's valence edge less the insulator's, and that for electrons is the insulator's conduction edge less the channel's. By our own rule, the glass's valence edge passes over one filled level for every 20 anions, which in oxides usually puts it 0.2 to 0.7 eV under the highest, and with nitrogen can put it further. Its conduction edge passes over up to as many empty levels that are spread over fewer than ten atoms.", "run_times": ["r²SCAN and HSE06 on the channel's crystal in our DFT code (8 atoms): 8 s on 16 vCPUs (Intel Xeon).", "melt, quench and vibrations of the glass with PET-MAD, 6 runs (108 atoms): 976 to 2,361 s each on 4 vCPUs (AMD EPYC, Intel Xeon).", "r²SCAN relaxation of the glass in our DFT code, 6 runs (108 atoms): 105 to 557 s each on 16 vCPUs (AMD EPYC, Intel Xeon).", "levels of the glass in our DFT code, once with HSE06 and twice with dielectric-dependent PBE0, 6 runs (108 atoms): 223 to 431 s each on 16 vCPUs (AMD EPYC).", "melt and quench of the insulator on the channel with PET-MAD, 10 runs (288 atoms): 1,111 to 1,510 s each on 16 vCPUs (AMD EPYC).", "r²SCAN relaxation of the stack in our DFT code, 10 runs (384 atoms): 168 to 946 s each on 16 vCPUs (AMD EPYC, Intel Xeon)."]}